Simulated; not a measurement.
{"formula": "CdInAsS", "space_group": "R3m", "property": "point defect", "of": {"defect": "As vacancy"}, "method": {"name": "r²SCAN+rVV10 supercell at one k-point, searched from several starting structures in PBEsol, corrected for its size, and set against HSE06's band edges", "program": "VASP 6.6.1, with our DFT code for the band edges and the permittivity, and pydefect 0.10.1 for the correction", "known_error": "Seven anion vacancies' levels were 0.6 eV from measured ones on average; formation energies were 0.5 eV off for Schottky and Frenkel pairs, nearly all in halides, and a like calculation of neutral oxygen vacancies was 0.8 eV off."}, "notes": ["Charges from +3 to −1 were calculated, in a supercell of 48 atoms whose images lie 11.2 Å apart. There, at one mean-value k-point, away from Γ, VASP relaxed 13 defect structures with PBEsol, and then, with r²SCAN+rVV10, the best at each charge that the defect held. A relaxation stops, often at its first step in the second functional, once it is predicted to gain under 4 meV more in the first or 8 meV in the second, and that gain is counted. One that runs out of steps may have up to 50 meV left. The size correction (after Kumagai and Oba) uses a static permittivity of 11.4 to 12.4 by axis."], "caution": "Some of these results are doubtful; see the notes after them.", "values": {"host_band_gap_eV": 0.91, "stable_charges": [1, 0, -1], "further_charges_may_be_stable": true, "transition_levels": [{"charges": "+1/0", "above_valence_band_eV": 0.63, "below_conduction_band_eV": 0.29}, {"charges": "0/-1", "above_valence_band_eV": 0.74, "below_conduction_band_eV": 0.17}], "formation_energy_with_fermi_level_at_valence_band_top_eV": {"+3": 1.51, "+2": 1.71, "+1": 1.31, "0": 1.94, "-1": 2.68}, "formation_energy_with_fermi_level_in_mid_gap_eV": 1.77, "growth_for_these_energies": {"favours_the_defect": "most", "chemical_potentials_from_elements_at_0_K_eV": {"As": -0.72}, "in_equilibrium_with": ["the phases into which the crystal would decompose, in its place", "elemental In", "solid InAs from the Materials Project"]}, "opposite_growth": {"chemical_potentials_from_elements_at_0_K_eV": {"As": 0.0}, "in_equilibrium_with": ["the phases into which the crystal would decompose, in its place", "elemental As"], "adds_to_formation_energy_eV": 0.72}, "unpaired_electrons": {"+1": 0, "0": 1, "-1": 0}, "capture_of_a_carrier": {"charge_before": 0, "captures": "hole", "zero_phonon_line_eV": 0.63, "relaxation_energy_eV": 0.42, "mean_phonon_energy_meV": 12, "huang_rhys_factor": 34.7, "classical_barrier_to_nonradiative_capture_eV": 0.02, "emission_peak_if_radiative_eV": null, "emission_width_at_300_K_eV": null}}, "structure": {"cell": {"a": 4.232, "c": 20.628}, "sites": [["Cd", "3a", 0, 0, 0], ["In", "3a", 0, 0, 0.4981], ["As", "3a", 0, 0, 0.8733], ["S", "3a", 0, 0, 0.3753]], "relaxed_in": "r²SCAN+rVV10", "starting_structure": "a calculated one, made by putting other elements into a structure from the Materials Project or the Crystallography Open Database and relaxing it with the learned potential PET-OMat"}, "ground_state": {"method": "r²SCAN+rVV10", "program": "our DFT code", "energy_above_hull_meV_per_atom": 20, "magnetic_order": "none"}, "notes_on_the_results": {"notes": ["Aligned by the mean electrostatic potential, HSE06's valence-band top lies 0.19 eV below r²SCAN+rVV10's, and its conduction-band bottom 0.21 eV above r²SCAN+rVV10's, whose gap is 0.52 eV with the supercell's settings. Unless it is said below, a deep level stays put while those edges move, so its depth changes by that edge's shift.", "At a charge of +1, its 3 nearest In (at first 2.59 Å away) move by up to 0.5 Å outwards and 0.5 Å inwards, and its nearest Cd (at first 2.61 Å away) moves about 0.65 Å outwards. At a charge of 0, with one unpaired electron and 47% of the atoms' spin on two In, its 3 nearest In (at first 2.59 Å away) move by 0.3 to 0.7 Å inwards, and its nearest Cd (at first 2.61 Å away) moves about 0.65 Å outwards. At a charge of −1, one In atom nearby moves 1.0 Å towards the site, and then has 1 S at 2.61 Å, 2 As at 2.80 Å and 2 In at 2.97 Å, while 2 other In atoms move 0.5 Å towards the site.", "At a charge of +3 it or the atoms near it can rearrange, but the best such structure that was found misses being stable by 0.20 eV where it comes nearest: its 3 nearest In (at first 2.59 Å away) move about 0.55 Å outwards, and its nearest Cd (at first 2.61 Å away) moves about 0.7 Å outwards.", "These energies put the crystal 20 meV per atom above its competing phases of other formulas, which is within the functional's error, so it is taken as level with them, which narrows the chemical potentials' range or fixes them.", "At a charge of 0 the defect can capture a hole from the valence-band top, which frees 0.63 eV. The atoms then move, by 11.6 amu^½ Å in mass-weighted distance, and give 0.42 eV to phonons, so the emission peaks at 0.20 eV. Of that relaxation, 0.05 eV is the correction for the cell's size, mostly for the ions' polarisation beyond it. The motion and its forces are only those within the cell. By the forces that set off that motion, the phonons' mean energy is 12 meV, and so the Huang–Rhys factor is 35. That makes the band 0.17 eV wide at half its height in the cold, and 0.35 eV at 300 K. The two states' parabolas cross 0.02 eV up, which is the classical barrier to capture without light. Any error in HSE06's gap passes into these energies. Stiff modes rule the phonons' mean energy, so the Huang–Rhys factor is a lower bound. By these energies so much of what the capture frees goes to phonons that it would hardly give light, so its peak and width are only for information. In our tests in GaN, this method's emission peaks were 0.15 to 0.9 eV too low.", "With the Fermi level at the valence-band top, S on As's site and a distant vacancy of S together cost 0.9 eV less, so there this vacancy may turn into such a pair.", "The level (0/−1) lies inside r²SCAN's own conduction band, and would leave the gap if it moved with that edge to HSE06's. The charge 0 is stable by only 0.06 eV, which is within this method's error, so it may not be stable at all. Only the nearest neighbours are listed, so longer bonds may be left out.", "The remaining notes are on the crystal's structure and ground state.", "At its size, the gap in r²SCAN+rVV10 is typically 20 to 40% too narrow, by our tests, and can be under half the real one."]}, "run_times": {"this_property": ["Our DFT code, r²SCAN single point, 2 runs (4 atoms): 3 s (108 k-points) and 4 s (392 k-points) on 4 vCPUs.", "Our DFT code, r²SCAN single point with band energies, 4 runs (4 atoms, 242 k-points): from 5 s (bands at 19 k-points) to 9 s (bands at 150 k-points) on 4 vCPUs (Intel Xeon), summing to 28 s.", "Our DFT code, HSE06 single point with band energies (4 atoms, 196 k-points, bands at 1 k-point): 35 s on 16 vCPUs (AMD EPYC).", "Our DFT code, r²SCAN single point with band energies (4 atoms, 196 k-points, bands at 4 k-points): 7 s on 4 vCPUs (AMD EPYC).", "Our DFT code, r²SCAN DFPT Γ-point phonons, permittivity and Born charges with their ground state (4 atoms, 392 k-points, further k-points of its own for the field's response): 40 s on 16 vCPUs (AMD EPYC).", "pydefect, finite-size charge corrections, 16 runs: 2 to 3 s each on 4 vCPUs (AMD EPYC), summing to 37 s.", "Its runs, timed or not, include those on the perfect crystal, and any on an element, but not those behind its hull of competing phases."]}}